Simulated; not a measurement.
{"material": "amorphous Si₆₄C₃₆ at 2.618 g/cm³", "nominal_atomic_percent": {"C": 36.0, "Si": 64.0}, "how_its_cells_were_made": "Learned potentials (NEPs) cooled 6 melts of about 100 atoms (starting temperature 3400 to 3800 K) at 7.7 to 130 K/ps, at the stated density. Of several coolings of each, the amorphous one of lowest energy was annealed by the learned potential PET-MAD. The amorphous ones were 2 from NEP89 and 4 from the NEP fitted to PBEsol. VASP, in r²SCAN+rVV10 without spin, then relaxed each glass's atoms at 0 K. Springs hindered gas molecules from forming while it was hot. The density is an input. So fast a quench leaves far more dangling bonds than a real film has, and the composition may really crystallise or unmix.", "cell": "Number 6 of 6. One cell's values scatter about the glass's.", "atoms_in_the_cell": {"C": 36, "Si": 64}, "structure": {"method": "A learned potential's quench, last relaxed in r²SCAN+rVV10 by our DFT code.", "cubic_cell_side_angstrom": 11.225, "positions_angstrom": {"C": [[7.44, 4.41, 7.74], [9.35, 10.52, 10.36], [3.35, 10.91, 5.07], [7.71, 1.79, 1.67], [9.59, 3.05, 9.41], [0.17, 5.37, 11.12], [0.4, 0.0, 5.76], [10.83, 2.72, 6.62], [6.06, 6.65, 10.55], [3.13, 6.08, 10.32], [1.24, 10.18, 11.07], [9.46, 3.93, 1.82], [1.16, 8.7, 3.98], [6.97, 3.07, 10.25], [10.5, 6.21, 4.22], [4.7, 2.29, 0.94], [10.96, 1.48, 0.6], [0.32, 0.76, 8.8], [1.09, 7.33, 8.83], [4.43, 4.18, 7.98], [3.34, 0.67, 9.82], [1.64, 0.29, 2.94], [6.48, 4.74, 1.45], [9.92, 10.84, 3.09], [10.49, 9.39, 7.77], [6.4, 0.28, 10.48], [4.3, 7.53, 7.83], [1.67, 3.28, 9.74], [5.25, 10.84, 7.63], [8.57, 5.6, 10.44], [2.63, 1.72, 7.13], [8.46, 0.66, 8.1], [1.62, 6.97, 6.27], [4.21, 9.25, 10.29], [2.33, 9.94, 7.86], [8.5, 2.5, 10.32]], "Si": [[9.13, 8.85, 11.19], [9.3, 5.35, 5.44], [0.59, 10.59, 7.55], [8.07, 0.63, 9.97], [10.69, 4.56, 7.2], [6.25, 3.21, 8.43], [4.48, 7.39, 9.78], [4.31, 9.43, 0.98], [2.4, 10.76, 1.36], [3.83, 3.04, 6.63], [4.34, 3.14, 4.25], [3.29, 5.52, 0.87], [3.29, 1.35, 0.35], [2.76, 5.96, 5.13], [2.62, 10.15, 9.78], [4.78, 3.93, 1.6], [11.16, 0.95, 2.44], [3.0, 7.89, 3.86], [7.79, 1.19, 5.15], [8.97, 10.13, 8.49], [0.37, 8.65, 0.49], [7.92, 0.34, 2.86], [10.57, 3.14, 3.22], [9.73, 7.09, 2.68], [7.67, 8.33, 7.68], [9.26, 2.37, 0.76], [6.3, 1.76, 0.3], [9.6, 8.8, 6.2], [1.32, 6.76, 10.57], [3.49, 11.18, 6.92], [7.8, 7.26, 9.92], [1.58, 10.42, 4.52], [4.61, 9.5, 4.65], [2.42, 8.08, 7.63], [10.08, 1.77, 8.11], [6.72, 3.34, 4.53], [7.76, 8.18, 2.02], [1.22, 4.71, 1.38], [0.2, 7.58, 5.19], [5.45, 8.98, 6.99], [4.68, 5.86, 6.88], [0.73, 5.0, 3.73], [2.03, 1.66, 8.88], [9.49, 2.95, 5.26], [11.07, 0.1, 10.52], [9.75, 5.53, 0.74], [1.29, 5.82, 7.69], [2.89, 4.66, 9.07], [10.54, 7.78, 8.67], [6.88, 4.87, 10.83], [1.34, 2.6, 0.38], [7.66, 3.6, 2.37], [6.16, 9.88, 2.65], [6.71, 0.95, 7.31], [7.0, 5.13, 6.14], [9.88, 10.93, 5.01], [8.88, 4.66, 8.79], [10.95, 9.08, 2.68], [6.18, 6.62, 1.32], [4.05, 7.36, 1.93], [5.01, 10.93, 9.53], [1.15, 1.76, 5.89], [11.2, 4.03, 9.78], [2.81, 1.31, 4.09]]}}, "density": {"method": "It's an input.", "g_per_cm3": 2.62}, "pressure": {"method": "The static pressure at that density, in r²SCAN+rVV10 by our DFT code.", "known_error": "It was within 1.5 GPa of VASP's in 19 films. It depends on the quench, and isn't a prediction of a deposited film's stress.", "gpa": -4.1}, "thermal_conductivity": {"method": "Calculated by the harmonic theory of Allen and Feldman, in r²SCAN+rVV10 without spin, by our plane-wave PAW DFT code. That relaxed the cell's atoms again at its volume, to 0.003 eV/Å, and found its force constants by perturbation theory, at 500 eV and the k-point (¼, ¼, ¼). They were interpolated to 4×4×4 wavevectors, with the long-ranged forces of the Born charges. A mode's diffusivity sums its couplings to the others by the heat flux, and we gave that sum's delta function a Gaussian's standard deviation of 1.4 meV, which is four spacings of the lower half of the modes. The modes have Bose–Einstein statistics, and the structure is frozen at every temperature. Anharmonicity, the long free paths of sound waves, any electrons' heat and a film's interfaces are left out.", "known_error": "It failed its check, and can read far too low. For 17 films of silicon nitride, silicon and carbon at room temperature, it gave a median 0.7 of the measured value, and 0.4 to 1.0 for eight in ten. It told them apart no better than one constant does. Hydrogenated silicon came out at a third of the measured value, and a bulk diamond-like carbon at under a tenth. Three carbon films read 0.8 to 1.5 at room temperature, and 0.4 to 0.9 at 100 K.", "cautions": ["Some of these results are doubtful; see the notes after them."], "at_300_k_w_per_m_k": 0.956, "along_x_y_and_z_at_300_k_w_per_m_k": [1.04, 0.938, 0.893], "by_temperature_w_per_m_k": {"100 K": 0.448, "150 K": 0.665, "200 K": 0.805, "250 K": 0.895, "300 K": 0.956, "400 K": 1.03, "500 K": 1.07, "600 K": 1.09}, "notes_on_the_results": {"cautions": ["In this cell, halving or doubling the Gaussian changes the value at 100 K by 19%."]}}, "dielectric_response": {"method": "Perturbation theory in r²SCAN+rVV10 by our DFT code, on a shifted 2×2×2 mesh, with the ions' part from the harmonic modes at Γ. One soft mode can dominate that part in a cell.", "known_error": "These weren't checked against measurements, and defect levels in a quenched cell's gap can inflate them. In 16 cells the electronic constant was a median 7% above that of a method in VASP, and the static one 11%.", "electronic_dielectric_constant": 14.0, "static_dielectric_constant": 17.9, "mean_born_charges_e": {"C": -2.98, "Si": 1.68}}, "run_times": ["r²SCAN+rVV10 relaxation, perturbation theory with a field and Allen–Feldman sums in our DFT code (100 atoms): 757 s on 16 vCPUs (AMD EPYC)."]}